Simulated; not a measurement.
{"formula": "Cs6SnCl8", "space_group": "R-3", "property": "Bader charges", "method": {"name": "r²SCAN+rVV10, with Bader's analysis of the density", "program": "our DFT code", "known_error": "In our tests on over 100 crystals, our DFT code's and VASP's mean charges of an element differed by 0.01 e in the median, and by about 0.3 e at most, in perchlorates, where our DFT code's match a calculation with all the electrons."}, "notes": ["Sites are numbered by element in the order of the structure's list, and are given only where an element's atoms differ by 0.05 e or more.", "A Bader charge is not an oxidation state: in a salt it's usually smaller, and in an alloy it also counts how the atoms share the space.", "Our own script averages the atoms' charges, and gives any maximum of the density on a bond between two like atoms of a non-metal or metalloid to those atoms.", "The values leave out spin–orbit coupling.", "The remaining notes are on the crystal's structure and ground state.", "The gap of a halide in r²SCAN+rVV10 is typically 25 to 35% too narrow, by our tests.", "With spin–orbit coupling a gap in r²SCAN+rVV10 is usually too narrow, so it needn't be nearer the real one than the gap without."], "structure": {"cell": {"a": 9.893, "c": 19.935}, "sites": [["Cs", "18f", 0.0174, 0.4083, 0.9171], ["Sn", "3a", 0, 0, 0], ["Cl", "6c", 0, 0, 0.3444], ["Cl", "18f", 0.0082, 0.2437, 0.0803]], "relaxed_in": "r²SCAN+rVV10", "starting_structure": "a calculated one from the Alexandria database"}, "values": {"mean_charges_e": {"Cs": 0.86, "Sn": 1.32, "Cl": -0.81}, "charges_of_unlike_sites_e": {"Cl1": -0.85, "Cl2": -0.79}, "mean_basin_volumes_Å3": {"Cs": 37.3, "Sn": 22.2, "Cl": 35.6}}, "ground_state": {"method": "r²SCAN+rVV10", "program": "our DFT code", "energy_above_hull_meV_per_atom": 39, "magnetic_order": "none"}, "notes_on_the_results": {"notes": ["The basins leave out 6% of the cell, where the density is under 0.001 electrons per bohr³."]}, "run_times": {"this_property": ["Our DFT code, r²SCAN+rVV10 single point with Bader charges (15 atoms, 80 k-points): 14 s on 16 vCPUs (Intel Xeon)."]}}